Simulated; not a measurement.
{"formula": "RhPdBi", "space_group": "P4/nmm", "property": "band gap", "method": {"name": "HSE06, without phonons or spin–orbit coupling, but for the values that name the coupling", "program": "dft", "known_error": "In our tests HSE06 closed several narrow gaps, of up to 0.3 eV, and an optical one of 0.75 eV. A zero can also be false where the real crystal has a lower symmetry."}, "values": {"band_gap_eV": 0.0, "band_gap_with_spin_orbit_eV": 0.0}, "structure": {"origin_choice": 2, "cell": {"a": 4.146, "c": 6.564}, "sites": [["Rh", "2a", 0.75, 0.25, 0], ["Pd", "2c", 0.25, 0.25, 0.3106], ["Bi", "2c", 0.25, 0.25, 0.7301]], "relaxed_in": "r²SCAN", "starting_structure": "a calculated one from the Alexandria database"}, "ground_state": {"method": "r²SCAN", "program": "dft", "energy_above_hull_meV_per_atom": 24, "band_gap_eV": 0.0, "band_gap_with_spin_orbit_eV": 0.0, "magnetic_order": "none"}, "notes_on_the_results": {"notes": ["When HSE06 is made self-consistent with spin–orbit coupling, there is still no gap."]}, "run_times": {"this_property": ["HSE06 single point with band energies (6 atoms, 128 k-points, bands at 4 k-points): 18 s on 16 vCPUs (AMD EPYC).", "r²SCAN+SOC single point with band energies (6 atoms, 256 k-points, with a search for the band edges over many further k-points): 9 s on 16 vCPUs (AMD EPYC).", "HSE06+SOC single point with band energies (6 atoms, 128 k-points, bands at 2 k-points): 1.9 min on 16 vCPUs (AMD EPYC).", "Together these used 38 vCPU-minutes."]}}